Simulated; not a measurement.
{"formula": "Cu3InTiSe4", "space_group": "P2_1/m", "property": "orbital make-up of the electronic states", "method": {"name": "r²SCAN, with Löwdin's projections of the states", "program": "our DFT code", "known_error": "In our tests on 61 crystals, our DFT code and VASP agreed within 0.05 eV on a centre and 1 point on a share nine times in ten, but another choice of orbitals often changes a share by 10 to 60% of itself, and typically moves a centre by 0.1 eV, or by 0.3 for an early metal's d and 0.7 for a metal's p."}, "notes": ["Our DFT code projects the states on free atoms' orbitals, made orthogonal by Löwdin's method, and our own script averages over energy, so counts and shares are approximate.", "A shell's centre is the mean energy of the middle 80% of its filled states, over all its element's atoms, and its marks are the means around their 10% and 90% points. Its count includes its share of the bonds, so a formally empty shell has one too.", "Energies are from the valence-band top, and states are counted down to −12 eV, or −17 for In 5s, In 5p, Ti 3d and Se 4p. A shell may have gaps between its marks, so its centre is a mean and needn't be a level. Weight in a distant band can pull a mark far out, and the centre too.", "The shares of the highest filled and the lowest empty state are means over any states that are degenerate with them. Those within 0.3 eV can differ, since a flatter band nearby can outweigh that state.", "The rest of the states lies in shells that aren't named, such as most elements' outer s, or in no orbital, as between the atoms. Most metals' empty p shells aren't projected on, so their neighbours' counts and shares take in part of that weight.", "These states are calculated without spin–orbit coupling, which would split In 5p and Se 4p.", "The remaining notes are on the crystal's structure and ground state.", "r²SCAN puts Cu's and Ag's filled d levels too high, so such a compound's gap is typically 0.6 to 1.1 eV too narrow, and can close."], "caution": "The crystal's structure or ground state is in some doubt; see the notes after the results.", "values": {"filled_shells": {"Cu 3d": {"electrons_per_atom": 9.7, "centre_eV": -2.35, "lower_mark_eV": -3.9, "upper_mark_eV": -1.1}, "In 5s": {"electrons_per_atom": 1.9, "centre_eV": -3.59, "lower_mark_eV": -5.5, "upper_mark_eV": -1.4}, "In 5p": {"electrons_per_atom": 0.9, "centre_eV": null, "lower_mark_eV": null, "upper_mark_eV": -1.3}, "Ti 3d": {"electrons_per_atom": 2.8, "centre_eV": -2.48, "lower_mark_eV": -6.6, "upper_mark_eV": -0.8}, "Se 4p": {"electrons_per_atom": 4.7, "centre_eV": -3.36, "lower_mark_eV": -5.5, "upper_mark_eV": -0.9}}, "shares_within_0.3_eV_of_the_valence_band_top_percent": {"Se 4p": 48, "Cu 3d": 44, "Ti 3d": 3, "the rest": 3}, "shares_within_0.3_eV_of_the_conduction_band_bottom_percent": {"Ti 3d": 57, "In 5p": 15, "Se 4p": 11, "Cu 3d": 5, "the rest": 12}, "shares_of_the_highest_filled_state_percent": {"Se 4p": 53, "Cu 3d": 44, "Ti 3d": 1, "the rest": 2}, "shares_of_the_lowest_empty_state_percent": {"Ti 3d": 53, "In 5p": 19, "Se 4p": 7, "Cu 3d": 5, "the rest": 17}}, "structure": {"cell": {"a": 5.744, "b": 7.668, "c": 9.911, "beta": 108.41}, "sites": [["Cu", "2e", 0.1417, 0.25, 0.2961], ["Cu", "4f", 0.2781, 0.01, 0.4969], ["In", "2e", 0.0981, 0.25, 0.8882], ["Ti", "2e", 0.6359, 0.25, 0.2829], ["Se", "2e", 0.7827, 0.25, 0.0868], ["Se", "2e", 0.9807, 0.25, 0.507], ["Se", "4f", 0.3894, 0.5075, 0.2786]], "relaxed_in": "r²SCAN", "starting_structure": "a calculated one from the Open Quantum Materials Database"}, "ground_state": {"method": "r²SCAN", "program": "our DFT code", "energy_above_hull_meV_per_atom": 105, "magnetic_order": "none"}, "notes_on_the_results": {"notes": ["Part of In 5p lies far down, among the s bands, which pull its lower mark down to −13.3 eV, and can pull its centre too, which comes out at −4.42 eV, so neither is given as a value.", "The remaining notes are on the crystal's structure and ground state.", "The crystal's relaxation moved far from the starting structure."]}, "run_times": {"this_property": ["Our DFT code, r²SCAN single point with density of states (18 atoms, 60 k-points, 480-point k-mesh for the density of states): 1.8 min on 16 vCPUs (Intel Xeon)."]}}